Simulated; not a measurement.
{"formula": "CsLiCN2", "space_group": "P2/c", "property": "point defect", "of": {"defect": "Ba on Cs's site"}, "method": {"name": "r²SCAN supercell at one k-point, searched from several starting structures in PBEsol, corrected for its size, and set against HSE06's band edges", "program": "VASP 6.6.1, with our DFT code for the band edges and the permittivity, and pydefect 0.10.1 for the correction"}, "notes": ["Charges from +1 to −3 were calculated, in a supercell of 60 atoms whose images lie 10.2 Å apart. There, at one mean-value k-point, away from Γ, VASP relaxed 25 defect structures with PBEsol, and then, with r²SCAN, the best at each charge that the defect held. A relaxation stops, often at its first step in the second functional, once it is predicted to gain under 4 meV more in the first or 8 meV in the second, and that gain is counted. One that runs out of steps may have up to 50 meV left. The size correction (after Kumagai and Oba) uses a static permittivity of 9 to 49 by axis.", "Only the nearest neighbours are listed, so longer bonds may be left out.", "The remaining notes are on the crystal's structure and ground state.", "The gap in r²SCAN is typically 20 to 30% too narrow, by our tests."], "caution": "Some of these results are doubtful; see the notes after them.", "structure": {"cell": {"a": 6.224, "b": 4.709, "c": 5.969, "beta": 112.86}, "sites": [["Cs", "2e", 0, 0.2414, 0.25], ["Li", "2f", 0.5, 0.9938, 0.25], ["C", "2b", 0.5, 0.5, 0], ["N", "4g", 0.377, 0.2849, 0.9515]], "relaxed_in": "r²SCAN", "starting_structure": "a calculated one from the Alexandria database"}, "values": {"stable_charges": null, "transition_levels": null, "formation_energy_with_fermi_level_at_valence_band_top_eV": null, "formation_energy_with_fermi_level_in_mid_gap_eV": null}, "ground_state": {"method": "r²SCAN", "program": "our DFT code", "energy_above_hull_meV_per_atom": 51, "magnetic_order": "none"}, "notes_on_the_results": {"notes": ["The band edges are HSE06's, by our DFT code, 4.0 eV apart. Aligned by the mean electrostatic potential, HSE06's valence-band top lies 0.50 eV below r²SCAN's, and its conduction-band bottom 0.13 eV above r²SCAN's, whose gap is 3.38 eV with the supercell's settings. Unless it is said below, a deep level stays put while those edges move, so its depth changes by that edge's shift.", "The defect's levels aren't settled, since at a charge of −3 the whole cell rearranged. Started from the same rearrangement, the perfect supercell gains nothing that matters in PBEsol, so the rearrangement is the defect's own, and reaches too far for this cell.", "The study goes on without counting those runs of the defect, so none of the numbers below is settled. As the Fermi level rises through the gap, the defect's charge goes from +1 to 0. (+1/0) lies 3.02 eV above the valence-band top and 0.99 eV below the conduction-band bottom: its electron traps itself on a single Ba (one with 7 N neighbours). That comes from the closed shell's own orbital, counted from the band edge, which avoids the self-interaction that spreads such a carrier. This level moves with that edge, so HSE06's shift is no part of its depth. A missing state could only deepen the donor level.", "At a charge of +1, it has 8 N at 2.84 to 3.71 Å, 2 C at 2.96 to 3.09 Å, 3 Li at 3.24 to 3.52 Å and 1 Cs at 3.72 Å, where Cs had 8 N at 3.12 to 3.59 Å, 2 C at 3.13 Å, 4 Li at 3.32 to 3.55 Å and 2 Cs at 3.75 Å (of which 1 Cs is now 4.04 Å away, 1 Li is now 4.00 Å away and 1 N is now 3.95 Å away), and lies 0.6 Å off the site. At a charge of 0 the defect has the trapped electron. 56% of its orbital is on one Ba, with 13% in all on two Cs, up to 4.6 Å away. The Ba's 7 bonds to N, of 2.84 to 3.50 Å, change by between −0.09 and +0.95 Å. The Ba moves 0.49 Å relative to those neighbours.", "Formation energy, not settled: 0.41 eV with the Fermi level in mid-gap (−1.60 eV at the valence-band top and 1.42 eV at the conduction-band bottom), under the conditions of growth that favour the defect most, with chemical potentials, counted from the elements at 0 K, of −0.93 eV for Ba and 0.00 eV for Cs, in equilibrium with elemental Cs, solid Cs₂CN₂ from the Materials Project and solid BaCN₂ from our own calculations. Where the energy is below zero, the defect would form until it had moved the Fermi level. These energies put the crystal 51 meV per atom above its competing phases of other formulas, so it is taken as level with them, which narrows the chemical potentials' range or fixes them.", "At a charge of 0 the defect can capture a hole from the valence-band top, which frees 3.02 eV. Its luminescence isn't settled, since its levels aren't, so these numbers are only for information. The atoms then move, by 12.7 amu^½ Å in mass-weighted distance, and give 1.22 eV to phonons, so the emission peaks at 1.80 eV. Of that relaxation, 0.51 eV is the correction for the cell's size, mostly for the ions' polarisation beyond it. The motion and its forces are only those within the cell. By the forces that set off that motion, the phonons' mean energy is 33 meV, and so the Huang–Rhys factor is 38. That makes the band 0.47 eV wide at half its height in the cold, and 0.63 eV at 300 K. The two states' parabolas cross 0.66 eV up, which is the classical barrier to capture without light. Any error in HSE06's gap passes into these energies.", "At a charge of −2 and −3 at least one starting structure didn't settle, or rearranged the whole cell, and is left out.", "These further numbers aren't settled. A state at a charge of −3 isn't counted, since the whole cell rearranged. If it is counted, then by r²SCAN's own states, at +1, 0, −1, −2 and −3, without the trapped one, the uncounted state at a charge of −3 misses being stable by 1.02 eV. A carrier in a wide orbital is counted from its band edge there, and moves with it from r²SCAN to HSE06. The energy of so spread an electron depends on the cell. At its one k-point, the perfect crystal's lowest empty level lies 0.46 eV above the conduction-band bottom."], "on_the_method": {"known_error": "Twenty donors' levels were 0.15 eV from measured ones on average, but the seven deeper than 0.1 eV were 0.4 off and the worst 1.4; formation energies were 0.5 eV off for Schottky and Frenkel pairs, nearly all in halides, and a like calculation of neutral oxygen vacancies was 0.8 eV off."}}, "run_times": {"this_property": ["Our DFT code, r²SCAN single point (10 atoms, 60 k-points): 9 s on 4 vCPUs (Intel Xeon).", "Our DFT code, HSE06 single point with band energies (10 atoms, 36 k-points, bands at 5 k-points): 46 s on 16 vCPUs (Intel Xeon).", "Our DFT code, r²SCAN single point with band energies (10 atoms, 126 k-points, bands at 4 k-points): 10 s on 4 vCPUs (Intel Xeon).", "Our DFT code, r²SCAN DFPT Γ-point phonons, permittivity and Born charges with their ground state (10 atoms, 60 k-points, further k-points of its own for the field's response): 19 s on 16 vCPUs (Intel Xeon).", "pydefect, finite-size charge corrections, 39 runs: 2 to 5 s each on 4 vCPUs, summing to 1.8 min.", "Its runs, timed or not, include those on the perfect crystal, and any on an element, but not those behind its hull of competing phases."]}}